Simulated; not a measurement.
{"property": "core-level binding energies and their shifts (XPS)", "surface": "hydroxylated rutile SnO₂(110), with 4.7 terminal OH and 4.7 bridging OH per nm²", "species": "What this step leaves on the surface.", "step": "First ligand exchange, on hydroxylated rutile SnO₂(110), with 4.7 terminal OH and 4.7 bridging OH per nm²: GaEt₃ binds at O–H and loses Et as C₂H₆", "equation": "O–H* + GaEt₃ → O–GaEt₂* + C₂H₆", "notation": "A star marks what is bound to the surface. Et is ethyl.", "molecules": ["GaEt₃, triethylgallium (TEGa)", "C₂H₆, ethane"], "structure_from": "r²SCAN+rVV10 in our DFT code relaxed it, after a search with a learned potential. In that functional the step's energy is -2.23 eV, where a negative one is downhill. That doesn't show that the step occurs, and the product may have lower forms.", "series": ["Core levels after a step on several surfaces: GaEt₃ binds at X–H and loses Et as C₂H₆, changing the surface", "Core levels after a step on hydroxylated rutile SnO₂(110), with 4.7 terminal OH and 4.7 bridging OH per nm²: MEt₃ binds at O–H and loses Et as C₂H₆, changing the central atom M", "Core levels after a step on hydroxylated rutile SnO₂(110), with 4.7 terminal OH and 4.7 bridging OH per nm²: GaL₃ binds at O–H and loses L as HL, changing the ligand L", "Core levels after a step on hydroxylated rutile SnO₂(110), with 4.7 terminal OH and 4.7 bridging OH per nm²: GaEt₃ loses one Et after another, the first as it arrives from the gas, changing the number of ligands already lost"], "slab": "The slab was cut from the bulk crystal, with 4 trilayers, of which the lowest 2 are held. Water was split on it, at places that were sought with the learned potential PET-MAD and ranked in r²SCAN+rVV10. Its back has the same ending, which is held too. Here its cell has 108 O, 48 Sn, 33 H, Ga and 4 C in all, on 1.29 nm², which makes 0.78 of the added species per nm². Binding on this face changes with the number of layers. On the bare slab, split water is bound about 0.1 eV (6%) more weakly than with five or six.", "definition": "A binding energy is the energy that takes one electron out of that atom's core shell, with the other electrons relaxed and the nuclei held, as in the main line of an X-ray photoelectron spectrum (XPS). It counts from the clean face's vacuum level, with the substrate's own lines held where they are on the clean face, as spectra are aligned in practice. A measured spectrum counts from the sample's Fermi level, and so lies several eV lower, so it's the distances between the lines here, the substrate's included, that compare with one. A shift is this line less the other, so that a positive one is a higher binding energy. Its initial-state part is the change in the depth of the shell's Kohn–Sham level without a hole, and its final-state part is the rest, which is negative where the hole is better screened. Satellites, multiplets and vibrations are left out.", "method": "Plane-wave PAW DFT in VASP 6.6.1, in r²SCAN, HSE06 and PBEsol, all on that one structure, with a cutoff of 450 eV, real-space projectors, Gaussian smearing of 0.05 eV, the Γ point, and the Coulomb kernel cut off across the vacuum. The PAW files are O, Sn_d, H, Ga_d and C. Each energy is the difference of two self-consistent total energies, with and without the hole (ΔSCF). The hole is spherical and has no spin, and the rest of the core is frozen. The runs have no spin. The electron leaves the slab. Our own classical correction turns the thin slab, with a hole in every cell, into a thick solid with one hole. It treats the hole as a charge in a layered dielectric (after Komsa and Pasquarello, Phys. Rev. Lett. 110, 095505, 2013), whose permittivity is the slab's own answer to a field in r²SCAN. With a hole the bands' fillings are held, with few or no empty bands, so VASP's warnings of too few bands and of their order are expected. The energy is minimised until a step gains under 3 meV, or for at most 16 steps (twice, if those still gain over 30), in PBEsol from the ground state's orbitals, and then in each other functional from the last one's. That aims at the state which grows out of the ground state, though where the hole pulls an empty level down, electrons can drift into it. Charges are Bader's, from critic2, and count the hole's own. They're only a rough guide to a shift, since a hole makes its atom's basin swell, and the border between two atoms of one element moves easily. So a species' gain of Bader electrons overstates what the hole draws from the slab, most of all where its atom is bonded to the surface. A bond here is a distance within about 0.4 Å of the sum of two covalent radii.", "scale": "The calculation gives only differences, so each functional is made to match one measured line of each element, which no shift depends on: Ga 2p3/2 at 1116.4 eV from the Fermi level in gallium (as given by the X-Ray Data Booklet), with HSE06 made to match r²SCAN on GaMe3 gas instead; C 1s at 290.84 eV in CH4 gas (as given by Wang and Chong, 2025); O 1s at 539.9 eV in H2O gas (as given by Ozaki et al., 2016); Sn 3d5/2 at 484.9 eV from the Fermi level in white tin (as given by the X-Ray Data Booklet), with HSE06 made to match r²SCAN on SnMe4 gas instead. ", "known_errors": "Our lab check was on OH, water and small molecules on oxides, half of them on TiO₂. r²SCAN missed 14 measured shifts between two lines of one element in one sample by 0.30 eV on average, or 11% of their mean size (HSE06 by 0.31 eV and PBEsol by 0.29 eV), and by 1.1 at most, and had the right sign in 14 of the 14 of 0.2 eV or more. It missed 4 distances between lines of unlike elements by 0.34 eV on average, or 0.16% (HSE06 by 0.26 eV and PBEsol by 0.53 eV), and by 0.5 at most. That met our own marks. It had no case like this one, with such a species on this sort of substrate, so these values' errors may be larger. The scale of Ga and Sn is set in a metallic crystal, and carries over to other materials less well. On such scales r²SCAN's binding energies of gases were off from measurements by -0.1 to +0.1 eV for Sn, -1.2 to -0.3 eV for Ti, -1.1 to -0.3 eV for Cr, +0.3 to +0.4 eV for Fe and +0.2 to +0.9 eV for Co (at most 0.3%), and no other element was tested. A distance between such a line and another element's has that error too, and shifts between like compounds should be surer. On the molecules by which we chose the PAW files, r²SCAN's shifts differed on average from those of all-electron PySCF, whose whole core relaxes, by 0.04 eV for Ga (2%; 4 molecules; 0.29 eV in the final-state part alone), 0.05 eV for C (1%; 10 molecules; 0.03 eV in the final-state part alone), 0.03 eV for O (2%; 8 molecules; 0.05 eV in the final-state part alone) and 0.03 eV for Sn (1%; 5 molecules; 0.17 eV in the final-state part alone). In tests on a few insulators and semiconductors, a line moved by 0.03 eV on average and 0.16 at most with the holes twice as far apart, at the same coverage (21 holes, in PBEsol); by 0.03 eV on average and 0.10 at most with a thicker slab (9 holes, in PBEsol); by 0.01 eV on average and 0.08 at most with a finer k-mesh (15 holes, in PBEsol); by 0.03 eV on average and 0.13 at most with a cutoff of 600 eV and exact projectors (9 holes, in r²SCAN). Between our thin slabs of one compound, the distance of the substrate's own lines from each other varies by up to about 0.4 eV (0.7 in SrTiO₃). No shift of a surface species from a free molecule was checked against measurements, and such a one also has the error of the face's vacuum level. The lines are for this coverage, and include the field of the species in the other cells. In three PBEsol tests outside metals, a quarter of the coverage moved a line by 0.14 to 0.37 eV, or 14 to 27% of the species' change to the vacuum level. A line also depends on its structure: bonds 0.02 Å shorter moved one molecule's Hf 4f by 0.22 eV.", "doubts_on_the_structure": ["Each line's atom is described by its bonds in the structure that was used."], "substrate": {"about": "Its own lines are of a hole on one atom near the clean slab's middle, which is only 7 Å under its outermost atoms, moved by their initial-state shifts to the mean of that element's atoms there.", "binding_energy_eV": {"Sn 3d5/2": {"r²SCAN": 492.1, "HSE06": 492.29, "PBEsol": 491.76}, "O 1s": {"r²SCAN": 536.0, "HSE06": 536.03, "PBEsol": 535.94}}, "electronic_permittivity_in_the_slab's_middle_in_r²SCAN": 3.9, "change_of_the_vacuum_level_from_the_clean_face's_in_r²SCAN_eV": -0.11}, "lines": [{"line": "Ga 2p3/2", "atom": "Ga1", "which_is": "Ga in C4H10Ga, bonded to 2 C, and to 2 O of the surface", "atoms_like_it_with_itself": 1, "bond_lengths_ang": {"C": [1.97, 1.97], "surface O": [1.95, 2.02]}, "height_over_the_clean_face's_outermost_heavy_atom_ang": 1.0, "binding_energy_eV": {"r²SCAN": 1122.05, "HSE06": 1122.12, "PBEsol": 1121.86}, "shifts": [{"from": "free GaEt3's Ga bonded to 3 C", "eV": {"r²SCAN": -0.71, "HSE06": -0.65, "PBEsol": -0.8}, "initial-state_part_in_r²SCAN_eV": 0.16, "final-state_part_in_r²SCAN_eV": -0.87}], "in_r²SCAN": {"bader_charge_without_and_with_the_hole_e": [1.46, 1.75], "species'_gain_of_bader_electrons_with_the_hole": 0.25, "correction_for_the_hole's_images_already_included_eV": 3.32}}, {"line": "C 1s", "atom": "C2", "which_is": "C in C4H10Ga, bonded to 2 H, C and Ga", "atoms_like_it_with_itself": 2, "bond_lengths_ang": {"H": [1.09, 1.1], "C": [1.53], "Ga": [1.97]}, "height_over_the_clean_face's_outermost_heavy_atom_ang": 2.0, "binding_energy_eV": {"r²SCAN": 288.65, "HSE06": 288.69, "PBEsol": 288.71}, "shifts": [{"from": "free GaEt3's C bonded to 2 H, C and Ga", "eV": {"r²SCAN": -0.84, "HSE06": -0.82, "PBEsol": -0.89}, "initial-state_part_in_r²SCAN_eV": 0.15, "final-state_part_in_r²SCAN_eV": -0.99}], "in_r²SCAN": {"bader_charge_without_and_with_the_hole_e": [-0.32, -1.17], "species'_gain_of_bader_electrons_with_the_hole": 0.15, "range_of_the_like_atoms'_initial-state_shifts_from_this_one_eV": [0.0, 0.11], "correction_for_the_hole's_images_already_included_eV": 3.42}}, {"line": "C 1s", "atom": "C3", "which_is": "C in C4H10Ga, bonded to 3 H and C", "atoms_like_it_with_itself": 2, "bond_lengths_ang": {"H": [1.09, 1.09, 1.09], "C": [1.53]}, "height_over_the_clean_face's_outermost_heavy_atom_ang": 2.1, "binding_energy_eV": {"r²SCAN": 289.49, "HSE06": 289.51, "PBEsol": 289.43}, "shifts": [{"from": "free GaEt3's C bonded to 3 H and C", "eV": {"r²SCAN": -0.83, "HSE06": -0.82, "PBEsol": -0.91}, "initial-state_part_in_r²SCAN_eV": 0.15, "final-state_part_in_r²SCAN_eV": -0.98}], "in_r²SCAN": {"bader_charge_without_and_with_the_hole_e": [0.03, -1.07], "species'_gain_of_bader_electrons_with_the_hole": 0.1, "range_of_the_like_atoms'_initial-state_shifts_from_this_one_eV": [0.0, 0.24], "correction_for_the_hole's_images_already_included_eV": 3.45}}, {"line": "O 1s", "atom": "O4", "which_is": "surface O bonded to H and Sn, and to Ga of the species", "atoms_like_it_with_itself": 1, "bond_lengths_ang": {"H": [0.98], "Sn": [2.09], "species Ga": [2.02]}, "hydrogen_bonds": ["donated to O, 2.10 Å from the H"], "height_over_the_clean_face's_outermost_heavy_atom_ang": 0.1, "binding_energy_eV": {"r²SCAN": 537.18, "HSE06": 537.19, "PBEsol": 537.06}, "shifts": [{"from": "the substrate's own line", "eV": {"r²SCAN": 1.18, "HSE06": 1.16, "PBEsol": 1.12}, "initial-state_part_in_r²SCAN_eV": 0.26, "final-state_part_in_r²SCAN_eV": 0.92}], "in_r²SCAN": {"bader_charge_without_and_with_the_hole_e": [-1.28, -0.84], "correction_for_the_hole's_images_already_included_eV": 3.16}}, {"line": "O 1s", "atom": "O5", "which_is": "surface O bonded to 2 Sn, and to Ga of the species", "atoms_like_it_with_itself": 1, "bond_lengths_ang": {"Sn": [2.05, 2.06], "species Ga": [1.95]}, "height_over_the_clean_face's_outermost_heavy_atom_ang": -0.7, "binding_energy_eV": {"r²SCAN": 536.0, "HSE06": 536.02, "PBEsol": 535.99}, "shifts": [{"from": "the substrate's own line", "eV": {"r²SCAN": -0.01, "HSE06": -0.02, "PBEsol": 0.05}, "initial-state_part_in_r²SCAN_eV": -0.09, "final-state_part_in_r²SCAN_eV": 0.08}], "in_r²SCAN": {"bader_charge_without_and_with_the_hole_e": [-1.28, -0.79], "correction_for_the_hole's_images_already_included_eV": 3.07}}], "agreement_of_the_functionals": {"shifts_whose_sign_they_agree_on": 4, "shifts_whose_sign_they_disagree_on": 0, "other_shifts_within_0.1_eV_of_zero_in_one_or_more": 1, "their_mean_span": "0.09 eV, or 13% of the shifts' mean size"}, "clean_face's_top_atoms'_binding_energies_in_r²SCAN_eV": ["O bonded to H and Sn, 0.0 Å deep: 536.67", "O bonded to H and 2 Sn, 0.7 Å deep: 537.29", "O bonded to 3 Sn, 1.8 Å deep: 536.32", "O bonded to 3 Sn, 2.2 Å deep: 536.01", "O bonded to 3 Sn, 3.3 Å deep: 536.24"], "structure": {"about": "In Å, with z along the outward normal. The atoms with lines are numbered, and the rest of the species and the slab's nearest atoms follow.", "cell_ang": [[11.709, 0.0, 0.0], [4.018, 10.997, 0.0], [0.0, 0.0, 29.0]], "atoms": ["Ga1 0.00 0.00 0.00", "C2 1.02 1.34 1.03", "C3 0.24 2.66 1.09", "O4 1.18 -1.39 -0.87", "O5 -0.60 0.82 -1.66", "C -0.62 -1.96 1.99", "C -1.34 -0.95 1.09", "H -1.31 -2.44 2.69", "H -0.13 -2.76 1.42", "H 0.16 -1.49 2.59", "H -1.79 -0.17 1.71", "H -2.17 -1.43 0.57", "H 0.17 3.13 0.11", "H -0.79 2.50 1.45", "H 0.71 3.38 1.76", "H 1.11 0.92 2.03", "H 2.04 1.51 0.69", "H 2.09 -1.11 -0.64", "H -2.72 -1.80 -1.23", "H 2.57 1.89 -1.23", "Sn -1.97 0.02 -2.97", "Sn 0.62 1.83 -2.98", "Sn 1.25 -1.80 -2.92", "H -1.04 -3.25 -0.43", "O -3.22 -1.05 -1.65", "O -1.82 -3.36 -0.99", "O 3.55 0.36 -0.99", "O 2.06 2.63 -1.66", "O -0.73 1.00 -4.29", "H -6.16 -6.66 -0.53", "H 4.38 0.61 -0.55", "O 1.82 0.17 -3.15", "O -0.79 -1.67 -3.06", "O -3.17 1.68 -2.79", "O -0.53 3.53 -2.79", "O 3.31 -1.99 -2.79", "O -4.35 -5.05 -0.99", "O 0.70 -3.81 -2.74", "H -3.52 -4.74 -0.59", "O -6.98 -6.91 -0.98"]}, "run_times": ["the ground state of a slab in VASP, in PBEsol and then r²SCAN and then HSE06, with its answer to a field (194 atoms): 6,446 s on 16 vCPUs (AMD EPYC).", "a core hole of a slab in VASP, in PBEsol and then r²SCAN and then HSE06, 5 runs (194 atoms): 3,018 to 5,879 s each on 16 vCPUs (AMD EPYC, Intel Xeon)."]}